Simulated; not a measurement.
{"formula": "C9H3N3", "space_group": "C2/c", "property": "band gap", "method": {"name": "HSE06, without phonons or spin–orbit coupling, but for the values that name the coupling", "program": "dft", "known_error": "In our tests on crystals of molecules or rare-gas atoms, HSE06's gap was 2 to 4.6 eV narrower than our G₀W₀'s and 3.8 narrower than one measured band gap, though 0.3 above one edge of absorption."}, "notes": ["Coordinates of k are in the reciprocal axes of the conventional cell."], "values": {"band_gap_eV": 4.11, "gap_type": "direct", "valence_top_at": "zone-boundary point k = (0.5, 0.5, 0)", "conduction_bottom_at": "zone-boundary point k = (0.5, 0.5, 0)", "least_direct_gap_eV": 4.11, "band_gap_with_spin_orbit_eV": 4.11}, "structure": {"cell": {"a": 14.027, "b": 8.476, "c": 7.296, "beta": 118.19}, "sites": [["C", "4e", 0, 0.0094, 0.25], ["C", "4e", 0, 0.177, 0.25], ["C", "4e", 0, 0.8673, 0.25], ["C", "8f", 0.0792, 0.4074, 0.3992], ["C", "8f", 0.1663, 0.4913, 0.5593], ["C", "8f", 0.2394, 0.4373, 0.1968], ["H", "4e", 0, 0.7401, 0.25], ["H", "8f", 0.1966, 0.1258, 0.6767], ["N", "4e", 0, 0.4924, 0.25], ["N", "8f", 0.0821, 0.2497, 0.4095]], "relaxed_in": "r²SCAN+rVV10", "starting_structure": "a measured one from the Crystallography Open Database"}, "ground_state": {"method": "r²SCAN+rVV10", "program": "dft", "energy_above_hull_meV_per_atom": 699, "band_gap_eV": 3.27, "magnetic_order": "none"}, "notes_on_the_results": {"notes": ["Spin–orbit coupling doesn't change the gap in r²SCAN on this structure, and so is taken not to change HSE06's.", "The remaining notes are on the crystal's structure and ground state.", "Its volume ends 6% smaller than in the measured structure from which it began. The calculation leaves out thermal and zero-point expansion."]}, "run_times": {"this_property": ["HSE06 single point with band energies (30 atoms, 16 k-points, bands at 3 k-points): 24 s on 16 vCPUs (Intel Xeon).", "r²SCAN single point (30 atoms, 30 k-points): 10 s on 4 vCPUs (Intel Xeon).", "r²SCAN single point (30 atoms, 105 k-points): 18 s on 16 vCPUs (Intel Xeon).", "r²SCAN single point with band energies, 2 runs (30 atoms, 30 k-points): 10 s (bands at 43 k-points) and 15 s (bands at 77 k-points) on 16 vCPUs (Intel Xeon).", "r²SCAN+SOC single point with band energies (30 atoms, 30 k-points, with a search for the band edges over many further k-points): 26 s on 16 vCPUs (Intel Xeon).", "Together these used 25 vCPU-minutes.", "Of these, the runs added for a study of the band edges with spin–orbit coupling (methods run: r²SCAN, r²SCAN+SOC) used 19 vCPU-minutes.", "A calculation may also rest on runs that weren't added for it."]}}